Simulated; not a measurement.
{"formula": "Ta2V3C4", "space_group": "C2/m", "property": "relaxed structure and formation energy", "method": {"name": "r²SCAN", "program": "dft", "known_error": "On alloys and other crystals with few anions or none in our tests, it missed measured formation enthalpies by 0.05 eV per atom and volumes by 1.5% on average. Its competing phases and elements may have used any of our builds. Put on one zero, their energies agreed within 0.13 meV per atom in nine of ten, but about one magnetic run in fifty ended in another state."}, "notes": ["A learned potential took the relaxation's first steps, and DFT finished it. No distortion of lower symmetry was looked for, except any that an order of spins or orbitals brings, so the crystal may be unstable against one.", "The values with spin–orbit coupling rest on a further run, with no atom moved. All the others leave it out.", "The hull is built from a list of measured and predicted phases of these elements, in the same method. Most of those were relaxed by a learned potential and then loosely by DFT, which in a few left the potential's cell as it was.", "In our tests the cohesive energies of 22 transition metals missed by 0.4 eV per atom on average, and a compound carries its elements' errors in proportion.", "The states at the Fermi level are averaged over about 0.1 eV.", "A label such as V1 counts that element's sites, in the structure's order.", "The formation energy is relative to bcc Ta, bcc V and graphite.", "Our list of phases has no other structure of this formula, so none was compared."], "values": {"formation_energy_eV_per_atom": -0.594, "energy_above_hull_meV_per_atom": 88, "cohesive_energy_eV_per_atom": 7.3, "band_gap_eV": 0.0, "states_at_fermi_level_per_eV_per_atom": 0.41, "unenhanced_sommerfeld_coefficient_mJ_per_K2_per_mol_of_atoms": 0.96, "density_g_per_cm3": 9.76, "volume_Å3_per_atom": 10.64, "magnetic_order": "none", "formation_energy_with_spin_orbit_eV_per_atom": -0.594, "band_gap_with_spin_orbit_eV": 0.0, "states_at_fermi_level_with_spin_orbit_per_eV_per_atom": 0.41, "dimensions_of_bonding": 3, "is_polar": false, "nearest_neighbours_Å": {"V–C": 1.97, "Ta–C": 2.1}, "neighbours": {"Ta": "4 C (2 at 2.10, 1 at 2.15 and 1 at 2.22 Å), 7 V at 2.91 to 3.15 Å and 5 Ta (2 at 3.01, 1 at 3.03 and 2 at 3.04 Å)", "V1": "6 C (2 at 2.11 and 4 at 2.12 Å), 8 V (4 at 2.91, 2 at 2.98 and 2 at 3.01 Å) and 4 Ta at 2.96 Å [VC₆ octahedron]", "V2": "5 C (1 at 1.97, 2 at 2.09 and 2 at 2.12 Å), 7 V at 2.84 to 3.01 Å and 5 Ta (1 at 2.91, 2 at 3.11 and 2 at 3.15 Å)", "C1": "3 V (2 at 2.09 and 1 at 2.11 Å) and 3 Ta (2 at 2.10 and 1 at 2.22 Å)", "C2": "5 V (1 at 1.97 and 4 at 2.12 Å) and 1 Ta at 2.15 Å"}, "lowest_mixture_of_other_formulas": [{"formula": "V6C5", "space_group": "P3_112", "share_of_atoms": 0.611, "formation_energy_eV_per_atom": -0.662, "structure_is_from": "the Materials Project"}, {"formula": "Ta4C3", "space_group": "R-3m", "share_of_atoms": 0.389, "formation_energy_eV_per_atom": -0.715, "structure_is_from": "our own calculations"}], "energy_above_that_mixture_meV_per_atom": 88}, "structure": {"cell": {"a": 9.868, "b": 3.013, "c": 7.311, "beta": 118.22}, "sites": [["Ta", "4i", 0.4016, 0, 0.6082], ["V", "2a", 0, 0, 0], ["V", "4i", 0.2138, 0, 0.818], ["C", "4i", 0.1984, 0, 0.2936], ["C", "4i", 0.3955, 0, 0.0953]], "relaxed_in": "r²SCAN", "before_relaxation": {"source": "a calculated one from the Alexandria database", "space_group": "C2/m", "cell": {"a": 9.903, "b": 3.03, "c": 7.354, "beta": 118.22}, "sites": [["Ta", "4i", 0.4009, 0, 0.6083], ["V", "2a", 0, 0, 0], ["V", "4i", 0.2134, 0, 0.8183], ["C", "4i", 0.1991, 0, 0.2934], ["C", "4i", 0.3957, 0, 0.0959]]}}, "notes_on_the_results": {"notes": ["Through its 4 C, Ta shares edges with 2 Ta and 3 V, and corners with 2 Ta (Ta–C–Ta 91°) and 8 V. Through its 6 C, V1 shares edges with 4 Ta and 8 V, and corners with 2 Ta and 4 V (V–C–V 178°). Through its 5 C, V2 shares edges with 1 Ta and 7 V, and corners with 7 Ta and 2 V (V–C–V 178°).", "No lower state came from starting with parallel or opposed spins."]}, "run_times": {"relaxation_and_ground_state": ["The learned potential PET-OMat, first guess at the structure, which DFT may not use (9 atoms): 7 s on 4 vCPUs (Intel Xeon).", "r²SCAN single point, 9 runs: from 4 s (9 atoms, 400 k-points, light settings) to 48 s (18 atoms, 192 k-points, spin-polarised, light settings) on 4 vCPUs, summing to 2.9 min.", "r²SCAN single point, 3 runs (spin-polarised, light settings): from 9 s (9 atoms, 400 k-points) to 17 s (18 atoms, 200 k-points) on 16 vCPUs, summing to 41 s.", "r²SCAN relaxation (9 atoms, 432 k-points, 5 steps): 10 s on 16 vCPUs (Intel Xeon).", "r²SCAN single point with band energies (9 atoms, 480 k-points, bands at 577 k-points): 29 s on 4 vCPUs (Intel Xeon Platinum 8488C).", "r²SCAN single point with density of states (9 atoms, 240 k-points, 1,920-point k-mesh for the density of states): 11 s on 4 vCPUs (AMD EPYC 9R45).", "r²SCAN+SOC single point with density of states (9 atoms, 240 k-points, 1,920-point k-mesh for the density of states): 28 s on 16 vCPUs (Intel Xeon).", "Together these used 36 vCPU-minutes."]}}